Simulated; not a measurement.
{"formula": "CaIr2", "space_group": "Fd-3m", "property": "electric field gradients and quadrupole couplings", "method": {"name": "r²SCAN", "program": "dft", "known_error": "These runs use the DFT code's usual PAW data, as the ground state did."}, "notes": ["The gradients are for atoms at rest. Vzz is the tensor's principal value of largest size. A coupling is the size of eQVzz/h, for the isotope's tabulated quadrupole moment Q (Stone, IAEA, INDC(NDS)-0833, 2021).", "Spin–orbit coupling is left out, which can move the gradients at and beside Ir. In our tests it moved some heavy elements' by next to nothing, and Bi's in Bi₂Se₃ by over half.", "The gradients are those of the magnetic state, whose order, uneven filling of the orbitals or slight distortion can give a site a gradient or an asymmetry that the structure's symmetry forbids. Where it makes a site's atoms differ, the largest is given. An NQR line leaves out the hyperfine field of that order, which would split it.", "The remaining notes are on the crystal's structure and ground state.", "A real form can lie above another if it is made at high pressure or temperature. DFT can also misrank two forms, as r²SCAN puts rutile above anatase, and hcp Co above bcc."], "caution": "The crystal's structure or ground state is in some doubt; see the notes after the results.", "values": {"sites": {"Ca": {"Vzz_1e21_V_per_m2": 0.0}, "Ir": {"Vzz_1e21_V_per_m2": -17.7, "asymmetry": 0.0, "Vzz_axis": "along ⟨111⟩", "isotope": "191Ir", "quadrupole_coupling_size_MHz": 350, "highest_NQR_line_MHz": 175}}}, "structure": {"origin_choice": 2, "cell": {"a": 7.53}, "sites": [["Ca", "8a", 0.125, 0.125, 0.125], ["Ir", "16d", 0.5, 0.5, 0.5]], "relaxed_in": "r²SCAN", "starting_structure": "a calculated one from the Materials Project"}, "ground_state": {"method": "r²SCAN", "program": "dft", "energy_above_hull_meV_per_atom": 21, "magnetic_order": "ferromagnetic"}, "notes_on_the_results": {"notes": ["Among the atoms of Ir, Vzz lies along 4 different directions.", "By Löwdin's projections in the DFT code, Ir's d orbitals hold 7.99 electrons, and dxy + dx²−y² − (dxz + dyz)/2 − dz² is +0.36, with z along the axis of Vzz. These counts move charge from anions to cations, so they compare only between sites with like neighbours, and to about 0.03 electron. A positive imbalance makes Vzz more positive, but uneven p orbitals, which aren't counted, often outweigh it.", "The gradient at Ir is less sure than the known error says.", "The remaining notes are on the crystal's structure and ground state.", "The crystal lies 21 meV per atom above another structure of this formula, one built by analogy with a form of MgIr₂, in space group P6_3/mmc.", "DFT often gives a metal weak moments that the real one lacks, so this one's may not be real.", "Spin–orbit coupling takes the ground state's density of states at the Fermi level from 0.61 to 0.90 per eV per atom. So large a change may come from a sharp peak, and is then unreliable.", "Spin–orbit coupling takes the ground state's largest spin moment from 0.22 to 0.10 μB."]}, "run_times": {"this_property": ["r²SCAN single point with electric field gradients (6 atoms, 16×16×16 k-mesh, spin-polarised): 1.7 min on 4 vCPUs (Intel Xeon).", "r²SCAN single point with electric field gradients on a coarser k-mesh as a check (6 atoms, 12×12×12 k-mesh, spin-polarised): 33 s on 4 vCPUs (Intel Xeon).", "r²SCAN single point (6 atoms, 1,024 k-points, spin-polarised): 25 s on 4 vCPUs (Intel Xeon).", "Together these used 11 vCPU-minutes."]}}